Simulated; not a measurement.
{"formula": "RhPd4Cu5", "space_group": "P4/mmm", "property": "electric field gradients and quadrupole couplings", "method": {"name": "r²SCAN", "program": "our DFT code", "known_error": "In our tests on 74 crystals, none a known magnet or with a U, 83 quadrupole couplings lay typically 10% from the measured ones, but small ones can be far off, and in four salts with nearly degenerate d orbitals Fe's Mössbauer splittings were mostly 1.6 to 3 times too large."}, "notes": ["The gradients are for atoms at rest. Vzz is the tensor's principal value of largest size. A coupling is the size of eQVzz/h, for the isotope's tabulated quadrupole moment Q (Stone, IAEA, INDC(NDS)-0833, 2021). A site's number counts its element's sites in the structure's order.", "The gradients are those of the magnetic state, whose order, uneven filling of the orbitals or slight distortion can give a site a gradient or an asymmetry that the structure's symmetry forbids. Where it makes a site's atoms differ, the largest is given. An NQR line leaves out the hyperfine field of that order, which would split it.", "The remaining notes are on the crystal's structure and ground state.", "r²SCAN can give a metal moments that are too large, or that the real one lacks, and can choose the wrong order."], "caution": "Some of these results are doubtful; see the notes after them.", "values": {"sites": {"Rh": {"Vzz_1e21_V_per_m2": -1.17, "asymmetry": 0.0}, "Pd1": {"Vzz_1e21_V_per_m2": 0.76, "asymmetry": 0.0, "isotope": "105Pd", "quadrupole_coupling_size_MHz": 12.1, "highest_NQR_line_MHz": 3.62}, "Pd2": {"Vzz_1e21_V_per_m2": 0.33, "asymmetry": 0.0, "isotope": "105Pd", "quadrupole_coupling_size_MHz": 5.21, "highest_NQR_line_MHz": 1.56}, "Cu1": {"Vzz_1e21_V_per_m2": -0.16, "asymmetry": 0.0, "Vzz_axis": "along c", "isotope": "63Cu", "quadrupole_coupling_size_MHz": 0.826, "highest_NQR_line_MHz": 0.413}, "Cu2": {"Vzz_1e21_V_per_m2": -0.58, "asymmetry": 0.0, "Vzz_axis": "along c (towards a neighbouring Cu)", "isotope": "63Cu", "quadrupole_coupling_size_MHz": 3.09, "highest_NQR_line_MHz": 1.55}, "Cu3": {"Vzz_1e21_V_per_m2": -0.16, "asymmetry": 0.0, "Vzz_axis": "along c", "isotope": "63Cu", "quadrupole_coupling_size_MHz": 0.867, "highest_NQR_line_MHz": 0.433}}}, "structure": {"cell": {"a": 2.995, "c": 14.664}, "sites": [["Rh", "1a", 0, 0, 0], ["Pd", "2g", 0, 0, 0.1976], ["Pd", "2g", 0, 0, 0.3991], ["Cu", "1d", 0.5, 0.5, 0.5], ["Cu", "2h", 0.5, 0.5, 0.0972], ["Cu", "2h", 0.5, 0.5, 0.2988]], "relaxed_in": "r²SCAN", "starting_structure": "a calculated one from the Alexandria database"}, "ground_state": {"method": "r²SCAN", "program": "our DFT code", "energy_above_hull_meV_per_atom": 44, "magnetic_order": "ferromagnetic", "kind_of_order_is_decided_in_this_method": false}, "notes_on_the_results": {"notes": ["By Löwdin's projections, Cu1's d orbitals hold 9.77 electrons, and dxy + dx²−y² − (dxz + dyz)/2 − dz² is 0.00, with z along the axis of Vzz; Cu2's d orbitals hold 9.70 electrons, and dxy + dx²−y² − (dxz + dyz)/2 − dz² is −0.01, with z along the axis of Vzz; Cu3's d orbitals hold 9.77 electrons, and dxy + dx²−y² − (dxz + dyz)/2 − dz² is 0.00, with z along the axis of Vzz. These counts move charge from anions to cations, so they compare only between sites with like neighbours, and to about 0.03 electron. A positive imbalance makes Vzz more positive, but uneven p orbitals, which aren't counted, often outweigh it.", "The gradient at Pd1 and Pd2 is what is left of large parts that cancel. In our repeats of gradients over 0.3 × 10²¹ V/m² that passed our other checks, our DFT code's and VASP's sizes differed by over a quarter at 3 of 36 sites of Pd and 12 of 55 of Pt.", "At Rh, Pd1 and Pd2, a coarser mesh of k-points may change the gradient by up to a quarter, or by 0.04 × 10²¹ V/m² where it is small.", "The remaining notes are on the crystal's structure and ground state.", "The magnetic order is undecided, since the lowest states are too close to rank with confidence.", "The ground state leaves out spin–orbit coupling, which is strong on Rh, and can change or remove the moments, and with them the order and any gap."]}, "run_times": {"this_property": ["Our DFT code, r²SCAN single point with electric field gradients, 2 runs (10 atoms, spin-polarised): 44 s (1,350 k-points) and 87 s (2,888 k-points) on 16 vCPUs (AMD EPYC).", "Our DFT code, r²SCAN single point (10 atoms, 676 k-points, spin-polarised): 90 s on 4 vCPUs (AMD EPYC).", "Together these used 41 vCPU-minutes."]}}